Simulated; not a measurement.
{"formula": "Sc2HfGa9", "space_group": "P4/mmm", "property": "electric field gradients and quadrupole couplings", "method": {"name": "r²SCAN", "program": "dft", "known_error": "In our tests on 74 crystals, 83 quadrupole couplings of various elements lay typically 10% from the measured ones, and within 25% four times in five, though small ones can be far off."}, "notes": ["The gradients are for atoms at rest. Vzz is the tensor's principal value of largest size. A coupling is the size of eQVzz/h, for the isotope's tabulated quadrupole moment Q (Stone, IAEA, INDC(NDS)-0833, 2021). A site's number counts its element's sites in the structure's order.", "Spin–orbit coupling is left out, which can move the gradients at and beside Hf. In our tests it moved some heavy elements' by next to nothing, and Bi's in Bi₂Se₃ by over half."], "caution": "Some of these results are doubtful; see the notes after them.", "values": {"sites": {"Sc": {"Vzz_1e21_V_per_m2": 0.31, "asymmetry": 0.0, "isotope": "45Sc", "quadrupole_coupling_size_MHz": 1.67, "highest_NQR_line_MHz": 0.357}, "Hf": {"Vzz_1e21_V_per_m2": -3.51, "asymmetry": 0.0, "isotope": "177Hf", "quadrupole_coupling_size_MHz": 286, "highest_NQR_line_MHz": 61.2}, "Ga1": {"Vzz_1e21_V_per_m2": 8.44, "asymmetry": 0.0, "Vzz_axis": "along c", "isotope": "69Ga", "quadrupole_coupling_size_MHz": 34.9, "highest_NQR_line_MHz": 17.4}, "Ga2": {"Vzz_1e21_V_per_m2": 6.5, "asymmetry": 0.02, "Vzz_axis": "at right angles to c", "isotope": "69Ga", "quadrupole_coupling_size_MHz": 26.9, "highest_NQR_line_MHz": 13.4}, "Ga3": {"Vzz_1e21_V_per_m2": 6.57, "asymmetry": 0.0, "Vzz_axis": "along c", "isotope": "69Ga", "quadrupole_coupling_size_MHz": 27.1, "highest_NQR_line_MHz": 13.6}, "Ga4": {"Vzz_1e21_V_per_m2": 7.4, "asymmetry": 0.0, "Vzz_axis": "at right angles to c", "isotope": "69Ga", "quadrupole_coupling_size_MHz": 30.6, "highest_NQR_line_MHz": 15.3}}}, "structure": {"cell": {"a": 4.073, "c": 12.206}, "sites": [["Sc", "2g", 0, 0, 0.3321], ["Hf", "1a", 0, 0, 0], ["Ga", "1c", 0.5, 0.5, 0], ["Ga", "2e", 0, 0.5, 0.5], ["Ga", "2h", 0.5, 0.5, 0.3334], ["Ga", "4i", 0, 0.5, 0.1672]], "relaxed_in": "r²SCAN", "starting_structure": "a calculated one from the Alexandria database"}, "ground_state": {"method": "r²SCAN", "program": "dft", "energy_above_hull_meV_per_atom": 9, "magnetic_order": "none"}, "notes_on_the_results": {"notes": ["By Löwdin's projections, Ga1's p orbital along the axis of Vzz holds 0.57 electrons, and the two across it 0.76 each on average; Ga3's p orbital along the axis of Vzz holds 0.60 electrons, and the two across it 0.77 each on average; Ga4's p orbital along the axis of Vzz holds 0.59 electrons, and the two across it 0.76 each on average. These counts move charge from anions to cations, so they compare only between sites with like neighbours, and to about 0.03 electron. In our tests an imbalance of under 0.2 electron followed the gradient poorly.", "At Sc and Hf, a coarser mesh of k-points may change the gradient by up to a quarter, or by 0.04 × 10²¹ V/m² where it is small."]}, "run_times": {"this_property": ["r²SCAN single point with electric field gradients (12 atoms, 968 k-points): 15 s on 16 vCPUs (AMD EPYC).", "r²SCAN single point with electric field gradients (12 atoms, 432 k-points): 22 s on 4 vCPUs (AMD EPYC).", "r²SCAN single point (12 atoms, 432 k-points): 27 s on 4 vCPUs (AMD EPYC).", "Together these used 7.3 vCPU-minutes."]}}